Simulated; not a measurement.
{"formula": "Tl2SeOF4", "space_group": "Cmcm", "property": "spin–orbit splittings at the band edges", "method": {"name": "r²SCAN with spin–orbit coupling", "program": "dft", "known_error": "In our tests on 11 semiconductors with no atom heavier than tellurium, r²SCAN's split-off energies were typically 5% under the measured ones (in Carrier and Wei, arXiv:cond-mat/0403409), while its gaps are usually too narrow, and its spin splittings have had only one test against measurement (Sakano et al., arXiv:1205.3005)."}, "notes": ["The bands, and so the gap, were made self-consistent with spin–orbit coupling, with no atom moved.", "The crystal has an inversion, which with time reversal keeps every level twofold, so no band's spins are split.", "Coordinates of k are in the reciprocal axes of the conventional cell.", "The remaining notes are on the crystal's structure and ground state.", "The gap of a halide in r²SCAN+rVV10 is typically 25 to 35% too narrow, by our tests.", "With spin–orbit coupling a gap in r²SCAN+rVV10 is usually too narrow, so it needn't be nearer the real one than the gap without."], "structure": {"cell": {"a": 6.271, "b": 13.436, "c": 6.631}, "sites": [["Tl", "4c", 0, 0.0542, 0.25], ["Tl", "4c", 0, 0.7429, 0.25], ["Se", "4c", 0, 0.3833, 0.25], ["O", "4c", 0, 0.2629, 0.25], ["F", "16h", 0.2263, 0.3877, 0.0406]], "relaxed_in": "r²SCAN+rVV10", "starting_structure": "a guess, made by putting other elements into another crystal's structure, and relaxing or resizing it with learned potentials"}, "values": {"r²SCAN_gap_without_the_coupling_eV": 3.8, "r²SCAN_gap_with_the_coupling_eV": 3.61, "valence_top_at": "zone-boundary point k = (0, 1, 0)", "conduction_bottom_at": "zone-boundary point k = (0, 1, 0)", "valence_spin_splitting_meV": 0, "valence_spin_splitting_coefficient_α_eV_Å": 0, "conduction_spin_splitting_meV": 0, "conduction_spin_splitting_coefficient_α_eV_Å": 0}, "ground_state": {"method": "r²SCAN+rVV10", "program": "dft", "energy_above_hull_meV_per_atom": 0, "magnetic_order": "none"}, "notes_on_the_results": {"notes": ["Without the coupling, neither edge is a threefold level that lies clear of the other bands, so no split-off energy is given."]}, "run_times": {"this_property": ["r²SCAN single point, 2 runs (16 atoms): 8 s (36 k-points) and 18 s (144 k-points) on 4 vCPUs (Intel Xeon).", "r²SCAN single point with band energies (16 atoms, 36 k-points, bands at 63 k-points): 8 s on 16 vCPUs (Intel Xeon).", "r²SCAN single point with band energies (16 atoms, 36 k-points, bands at 4 k-points): 7 s on 4 vCPUs (Intel Xeon).", "r²SCAN+SOC single point with band energies (16 atoms, 36 k-points, with a search for the band edges over many further k-points): 15 s on 16 vCPUs (Intel Xeon).", "Together these used 8.3 vCPU-minutes."]}}